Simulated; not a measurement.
{"formula": "VNiGa", "space_group": "I4mm", "property": "Bader charges", "method": {"name": "r²SCAN, with Bader's analysis of the density", "program": "our DFT code", "known_error": "In our tests on over 100 crystals, our DFT code's and VASP's mean charges of an element differed by 0.01 e in the median, and by about 0.3 e at most, in perchlorates, where our DFT code's match a calculation with all the electrons."}, "notes": ["A Bader charge is not an oxidation state: in a salt it's usually smaller, and in an alloy it also counts how the atoms share the space.", "Our own script averages the atoms' charges, and gives any maximum of the density on a bond between two like atoms of a non-metal or metalloid to those atoms.", "Electrons between the atoms, as in an electride, count as an atom's unless the density has a maximum there.", "The remaining notes are on the crystal's structure and ground state.", "r²SCAN can give a metal moments that are too large, or that the real one lacks, and can choose the wrong order."], "caution": "The crystal's structure or ground state is in some doubt; see the notes after the results.", "structure": {"cell": {"a": 2.693, "c": 10.42}, "sites": [["V", "2a", 0, 0, 0], ["Ni", "2a", 0, 0, 0.3356], ["Ga", "2a", 0, 0, 0.6824]], "relaxed_in": "r²SCAN", "starting_structure": "a calculated one from the Alexandria database"}, "values": {"mean_charges_e": {"V": 0.78, "Ni": -0.6, "Ga": -0.17}, "mean_basin_volumes_Å3": {"V": 11.0, "Ni": 13.0, "Ga": 13.8}}, "ground_state": {"method": "r²SCAN", "program": "our DFT code", "energy_above_hull_meV_per_atom": 59, "magnetic_order": "antiferromagnetic"}, "notes_on_the_results": {"notes": ["The remaining notes are on the crystal's structure and ground state.", "The crystal lies 59 meV per atom above another structure of this formula, one from Alexandria in space group P6_3/mmc.", "In its magnetic order, a distortion strains the crystal by up to 0.6%, which is averaged out in the structure that is given."]}, "run_times": {"this_property": ["Our DFT code, r²SCAN single point with Bader charges (6 atoms, 1,200 k-points, spin-polarised): 3.0 min on 4 vCPUs (AMD EPYC)."]}}